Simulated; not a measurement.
{"formula": "C7H5BrClNO2", "space_group": "P1", "property": "electric field gradients and quadrupole couplings", "method": {"name": "r²SCAN+rVV10", "program": "dft", "known_error": "In our tests on 74 crystals, 83 quadrupole couplings of various elements lay typically 10% from the measured ones, and within 25% four times in five, though small ones can be far off."}, "notes": ["The gradients are for atoms at rest. Vzz is the tensor's principal value of largest size. A coupling is the size of eQVzz/h, for the isotope's tabulated quadrupole moment Q (Stone, IAEA, INDC(NDS)-0833, 2021). A site's number counts its element's sites in the structure's order.", "Our tests had no ²H, and no ¹⁴N in a molecule. Where water or a CH₃, NH₃ or NH₄ group turns, a measured coupling is an average, and can be far smaller.", "The remaining notes are on the crystal's structure and ground state.", "In a crystal of molecules, the gap in r²SCAN+rVV10 was typically 35 to 45% narrower than by G₀W₀ in our tests."], "caution": "Some of these results are doubtful; see the notes after them.", "structure": {"cell": {"a": 3.78, "b": 8.001, "c": 13.94, "alpha": 97.32, "beta": 95.95, "gamma": 99.02}, "sites": [["C", "1a", 0, 0, 0], ["C", "1a", 0.0042, 0.1802, 0.8799], ["C", "1a", 0.092, 0.4577, 0.5247], ["C", "1a", 0.1072, 0.3253, 0.5809], ["C", "1a", 0.2703, 0.6397, 0.5532], ["C", "1a", 0.4049, 0.8788, 0.6752], ["C", "1a", 0.5588, 0.5305, 0.0861], ["C", "1a", 0.6043, 0.6822, 0.1503], ["C", "1a", 0.7296, 0.2468, 0.4013], ["C", "1a", 0.7547, 0.8337, 0.1213], ["C", "1a", 0.7507, 0.1258, 0.4639], ["C", "1a", 0.8045, 0.6719, 0.9693], ["C", "1a", 0.8503, 0.8318, 0.0275], ["C", "1a", 0.9038, 0.4135, 0.4314], ["H", "1a", 0.2975, 0.2012, 0.8867], ["H", "1a", 0.2782, 0.9623, 0.6316], ["H", "1a", 0.3656, 0.9046, 0.7514], ["H", "1a", 0.4383, 0.4088, 0.105], ["H", "1a", 0.6147, -0.0059, 0.444], ["H", "1a", 0.6907, 0.8929, 0.6671], ["H", "1a", 0.7939, 0.954, 0.1695], ["H", "1a", 0.8922, 0.5106, 0.3843], ["H", "1a", 0.8893, 0.1687, 0.8042], ["H", "1a", 0.9165, 0.2844, 0.9245], ["O", "1a", 0.2093, 0.1091, 0.0557], ["O", "1a", 0.2338, 0.7026, 0.6438], ["O", "1a", 0.4232, 0.7209, 0.4971], ["O", "1a", 0.8701, 0.0185, 0.9105], ["N", "1a", 0.6649, 0.5273, 0.9975], ["N", "1a", 0.9437, 0.1661, 0.552], ["Br", "1a", 0.4712, 0.6845, 0.2772], ["Br", "1a", 0.4752, 0.1859, 0.2746], ["Cl", "1a", 0.3681, 0.3631, 0.6937], ["Cl", "1a", 0.9515, 0.6515, 0.8554]], "relaxed_in": "r²SCAN+rVV10", "starting_structure": "a measured one from the Crystallography Open Database"}, "values": {"sites": {"C1": {"Vzz_1e21_V_per_m2": 3.11, "asymmetry": 0.92}, "C2": {"Vzz_1e21_V_per_m2": 5.29, "asymmetry": 0.06}, "C3": {"Vzz_1e21_V_per_m2": 1.6, "asymmetry": 0.63}, "C4": {"Vzz_1e21_V_per_m2": -2.47, "asymmetry": 0.37}, "C5": {"Vzz_1e21_V_per_m2": 3.09, "asymmetry": 0.91}, "C6": {"Vzz_1e21_V_per_m2": 5.31, "asymmetry": 0.04}, "C7": {"Vzz_1e21_V_per_m2": 3.0, "asymmetry": 0.82}, "C8": {"Vzz_1e21_V_per_m2": -3.15, "asymmetry": 0.49}, "C9": {"Vzz_1e21_V_per_m2": -3.15, "asymmetry": 0.49}, "C10": {"Vzz_1e21_V_per_m2": 3.61, "asymmetry": 0.2}, "C11": {"Vzz_1e21_V_per_m2": 3.0, "asymmetry": 0.83}, "C12": {"Vzz_1e21_V_per_m2": -2.46, "asymmetry": 0.34}, "C13": {"Vzz_1e21_V_per_m2": 1.59, "asymmetry": 0.62}, "C14": {"Vzz_1e21_V_per_m2": 3.6, "asymmetry": 0.2}, "H1": {"Vzz_1e21_V_per_m2": 2.79, "asymmetry": 0.1, "isotope": "2H", "quadrupole_coupling_size_MHz": 0.193, "highest_NQR_line_MHz": 0.149}, "H2": {"Vzz_1e21_V_per_m2": 2.62, "asymmetry": 0.09, "isotope": "2H", "quadrupole_coupling_size_MHz": 0.181, "highest_NQR_line_MHz": 0.14}, "H3": {"Vzz_1e21_V_per_m2": 2.77, "asymmetry": 0.1, "isotope": "2H", "quadrupole_coupling_size_MHz": 0.192, "highest_NQR_line_MHz": 0.149}, "H4": {"Vzz_1e21_V_per_m2": 2.72, "asymmetry": 0.06, "isotope": "2H", "quadrupole_coupling_size_MHz": 0.188, "highest_NQR_line_MHz": 0.144}, "H5": {"Vzz_1e21_V_per_m2": 2.73, "asymmetry": 0.06, "isotope": "2H", "quadrupole_coupling_size_MHz": 0.188, "highest_NQR_line_MHz": 0.144}, "H6": {"Vzz_1e21_V_per_m2": 2.79, "asymmetry": 0.1, "isotope": "2H", "quadrupole_coupling_size_MHz": 0.193, "highest_NQR_line_MHz": 0.15}, "H7": {"Vzz_1e21_V_per_m2": 2.79, "asymmetry": 0.05, "isotope": "2H", "quadrupole_coupling_size_MHz": 0.193, "highest_NQR_line_MHz": 0.147}, "H8": {"Vzz_1e21_V_per_m2": 2.79, "asymmetry": 0.05, "isotope": "2H", "quadrupole_coupling_size_MHz": 0.193, "highest_NQR_line_MHz": 0.147}, "H9": {"Vzz_1e21_V_per_m2": 2.79, "asymmetry": 0.09, "isotope": "2H", "quadrupole_coupling_size_MHz": 0.193, "highest_NQR_line_MHz": 0.149}, "H10": {"Vzz_1e21_V_per_m2": 2.61, "asymmetry": 0.09, "isotope": "2H", "quadrupole_coupling_size_MHz": 0.181, "highest_NQR_line_MHz": 0.14}, "O1": {"Vzz_1e21_V_per_m2": -14.8, "asymmetry": 0.01, "isotope": "17O", "quadrupole_coupling_size_MHz": 9.18, "highest_NQR_line_MHz": 2.75}, "O2": {"Vzz_1e21_V_per_m2": 15.3, "asymmetry": 0.34, "isotope": "17O", "quadrupole_coupling_size_MHz": 9.48, "highest_NQR_line_MHz": 2.78}, "O3": {"Vzz_1e21_V_per_m2": -14.8, "asymmetry": 0.01, "isotope": "17O", "quadrupole_coupling_size_MHz": 9.19, "highest_NQR_line_MHz": 2.76}, "O4": {"Vzz_1e21_V_per_m2": 15.3, "asymmetry": 0.34, "isotope": "17O", "quadrupole_coupling_size_MHz": 9.44, "highest_NQR_line_MHz": 2.77}, "N1": {"Vzz_1e21_V_per_m2": -9.58, "asymmetry": 0.17, "isotope": "14N", "quadrupole_coupling_size_MHz": 4.73, "highest_NQR_line_MHz": 3.75}, "N2": {"Vzz_1e21_V_per_m2": -9.54, "asymmetry": 0.17, "isotope": "14N", "quadrupole_coupling_size_MHz": 4.71, "highest_NQR_line_MHz": 3.74}, "Br1": {"Vzz_1e21_V_per_m2": 77.8, "asymmetry": 0.08, "isotope": "79Br", "quadrupole_coupling_size_MHz": 581, "highest_NQR_line_MHz": 291}, "Br2": {"Vzz_1e21_V_per_m2": 77.8, "asymmetry": 0.08, "isotope": "79Br", "quadrupole_coupling_size_MHz": 581, "highest_NQR_line_MHz": 291}, "Cl1": {"Vzz_1e21_V_per_m2": 35.4, "asymmetry": 0.2, "Vzz_axis": "towards a neighbouring C", "isotope": "35Cl", "quadrupole_coupling_size_MHz": 69.9, "highest_NQR_line_MHz": 35.2}, "Cl2": {"Vzz_1e21_V_per_m2": 35.5, "asymmetry": 0.18, "Vzz_axis": "towards a neighbouring C", "isotope": "35Cl", "quadrupole_coupling_size_MHz": 70.2, "highest_NQR_line_MHz": 35.3}}}, "ground_state": {"method": "r²SCAN+rVV10", "program": "dft", "energy_above_hull_meV_per_atom": 318, "magnetic_order": "none"}, "notes_on_the_results": {"notes": ["By Löwdin's projections, Cl1's p orbital along the axis of Vzz holds 1.26 electrons, and the two across it 1.92 each on average; Cl2's p orbital along the axis of Vzz holds 1.26 electrons, and the two across it 1.92 each on average. These counts move charge from anions to cations, so they compare only between sites with like neighbours, and to about 0.03 electron. In our tests such counts followed large changes of a gradient, but not always those of about 10%.", "Where the asymmetry is near 1, Vzz's sign and axis say little.", "The remaining notes are on the crystal's structure and ground state.", "Its volume ends 7% smaller than in the measured structure from which it began. The calculation leaves out thermal and zero-point expansion."]}, "run_times": {"this_property": ["r²SCAN+rVV10 single point with electric field gradients (34 atoms, 108 k-points): 24 s on 16 vCPUs (AMD EPYC).", "r²SCAN+rVV10 single point (34 atoms, 108 k-points): 36 s on 16 vCPUs (AMD EPYC).", "Together these used 16 vCPU-minutes."]}}